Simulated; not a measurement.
{"property": "capture of carriers at a defect's level", "host": "Hf₀.₅Zr₀.₅O₂ in hafnia's polar orthorhombic form, with Hf and Zr in alternate (001) planes", "formula": "HfZrO4", "space_group": "Pc", "defect": "Al on a site of Zr next to N on a site of O", "symbol": "Al_Zr–N_O", "level": "(-1/-2)", "lies_on": "site 3 of O's 4 kinds (2 Hf and 2 Zr at a mean 2.19 Å in the crystal)", "method": "Every value is calculated by DFT, and not measured, in our plane-wave PAW DFT code. Each is under its method's name: the screened hybrid HSE06; DD-r²SCAN, which is r²SCAN with a share of 1/ε∞ = 0.205 of unscreened exact exchange; the middle-range hybrid HISS; or plain r²SCAN, whose gap is too narrow. The cell has 144 sites, on r²SCAN's lattice, with one mean-value k-point and smooth cutoffs centred on 510 eV (HSE06 and HISS) and 540 eV (DD-r²SCAN and r²SCAN). Each charge's start came from a search of many sites, shapes and spins in r²SCAN and HSE06, on an earlier build. HSE06 relaxed those starts. To find two states that a downhill path joins, one charge's structure is then given the other charge and relaxed. Each method relaxed both states at those spins, and followed each along the line through the minima, with closed shells kept unpolarised. Lower electronic states were searched for at both minima's structures, and not at the other points. The points take a looser SCF tolerance than the default, which moved a test's energy by under 0.2 meV. Where the carrier leaves its orbital on the defect, the difference of the two curves is extended as a straight line. Levels have Kumagai and Oba's correction (Phys. Rev. B 89, 195205), and count from that method's own band edges. The ions beyond the cell are added, as a second vibration that a point charge displaces, to the relaxation energies, Huang–Rhys factors, light, barriers and cross-sections. Cross-sections follow Alkauskas, Yan and Van de Walle (Phys. Rev. B 90, 075202), on each method's anharmonic curves. All take HSE06's electron–phonon coupling with the bands within 26 meV of the edge, uncorrected for the cell's charge, and a point charge's Sommerfeld factor at HSE06's harmonic mean mass. That analysis is by our own code. There is no spin–orbit coupling, dispersion term, vibrational entropy or narrowing of the gap by vibrations.", "lab_check": {"result": "This kind missed most of the marks that were set before it was compared with measurements. Only its levels passed. The figures are HSE06's, mostly for Si, Ge and GaN, and no gate oxide or silicon nitride was checked.", "levels": "Passed in HSE06 and DD-r²SCAN, and missed in the other two. 55 of 57 were found, and missed by 0.13 eV on average (10% of the gap), and by up to 0.67. DD-r²SCAN's missed by 0.13, HISS's by 0.18 and r²SCAN's by 0.28. Differences within a host missed by 0.14 eV, which is 90% of their mean size, though those over 0.2 eV had the right sign in 93% of pairs. The only three in oxides (Ga₂O₃ and ZnO) were all about 0.4 eV too shallow (34 to 71% of their depth). HSE06's gaps of GaN and AlN are 8% too narrow, and the other hybrids' 5 to 16% too wide. Oxides' gaps may be further off.", "relaxation_energies": "Missed. 20 were too large by 0.17 eV on average (53% of the measured mean), as an offset and not a factor, and the other hybrids' were larger still. In GaN about 0.07 eV of that comes from how the measured ones are defined. Changes within a host were good to 28%, and those over 0.1 eV had the right sign in 96% of pairs. Ten phonon energies were 37% too low, largely as they leave out the ions beyond the cell.", "light": "Missed. All 16 energies were too low, by 0.45 eV on average (17%; DD-r²SCAN's missed by 12% and HISS's by 11%) and by up to 1.3 in ZnO, though changes over 0.2 eV within a host all had the right sign. Ten widths in GaN were within 11% on average, but their order was unreliable.", "cross_sections": "Missed badly. 30 of 44 got a value. The 16 that release under three times their relaxation energy were off by a median factor of 10, and by up to 10⁵. The other 14 were off by a median factor of about 6,000, and by up to 10¹⁰ or more, nearly all too low, as were all 7 at attractive centres.", "barriers": "Missed. The cross-sections' own had a value for only 11, which missed by 0.02 eV on average, or as much as their size. Of the 16 classical barriers on the curves, 8 were under 0.1 eV, and the rest were 0.12 to 2.3 eV. So a high barrier or a small cross-section here doesn't show that the real capture is slow."}, "known_error": "A random sample, of 69 levels of 25 defects, was repeated in HSE06 in a cell about twice as large, at one k-point. In gaps over 2 eV the levels moved by 0.3% of the gap on average, the relaxation energies by 1.5% of their mean and the barriers by 5% of theirs. In narrower gaps those were 1.3%, 7% and 27%, the last mostly in a few cases. Cross-sections typically moved under twofold, but at worst by over 10⁵ (in Ge). By the later, fuller set of those repeats, about one in nine distances between the minima, and one in seven Huang–Rhys factors, moved by 10% or more. Searching 26 crossings in all coordinates changed their barriers by about 20% of their mean, and lowered 5 by over 0.1 eV. In a small cell, VASP's HSE06 repeated 172 sums of the two relaxation energies to 0.3% of their mean in the wider gaps, and to 0.5% in the narrower. In one more it ended in another electronic state, and was 55% higher. A barrier that rests on an extended curve is rough. Searching 61 defects again, with three times the random moves, found a lower state at 7 of their 183 stable charges (4%).", "definitions": "Q is the mass-weighted distance along the straight line from the higher charge's minimum (x = 0) to the lower's (x = 1). A charge's relaxation energy is its energy at the other's structure above its own minimum. Its phonon energy is from the cell's curvature along Q about that minimum, and its Huang–Rhys factor counts the phonons in its relaxation. A barrier on the curves is the least classical energy at which the two states meet, with the carrier at its band's edge. Tunnelling or a crossing off the line can make a real activation energy far lower, and a repulsive centre's field adds to it. Marcus's is (released − λ)²/4λ, for the mean relaxation energy λ, where the two are within twofold. A capture is inverted if it releases more than the final charge's relaxation energy. Light's energies are vertical ones, between the level and that band's edge. They're given where they lie in the gap and both charges keep the carrier on the defect, and don't show that it glows. A width is at half height, for a Gaussian. It takes one vibration along the line for all those in the cell, and so is narrower than they would give wherever soft and stiff ones both take part. A cross-section is for direct capture by many phonons alone, into one final structure, and is the coefficient over √(3kT/m), with the density-of-states mass. It leaves out capture through excited or hydrogen-like states, other vibrations, Auger capture and light, so a real one can be far larger. The carrier is taken to be in its band, though many oxides trap holes by themselves. A host's atom between the sites, with an empty site beside it, has sometimes just swung aside by about 1 Å, with its bonds whole. A small v is a vacancy.", "notes_with_values_in_HSE06_unless_they_name_another_method": ["In this host HSE06 traps a hole with no defect, about 0.35 eV from its band's edge. So a defect binds one only by as much as its level is deeper than that.", "Some of these results are doubtful; see the notes after them."], "band_gap_eV": {"HSE06": 5.62, "DD-r²SCAN": 6.33, "HISS": 6.49, "r²SCAN": 4.47}, "level_above_valence_band_eV": {"HSE06": 2.14, "DD-r²SCAN": 2.59, "HISS": 2.8, "r²SCAN": 1.44}, "distance_between_the_minima_u½Å": {"HSE06": 3.83, "DD-r²SCAN": 3.94, "HISS": 3.97, "r²SCAN": 3.71}, "longest_move_of_an_atom_Å": {"HSE06": 0.33, "DD-r²SCAN": 0.36, "HISS": 0.36, "r²SCAN": 0.33}, "part_of_each_relaxation_energy_from_ions_beyond_the_cell_eV": 0.29, "states": [{"charge": -1, "net_spin_μB": 1, "structure_in_HSE06": "One Al lies on a 7-fold site of Zr, with 5 O at 1.90 to 2.26 Å and 1 N at 1.98 Å. One N lies 0.30 Å from a 4-fold site of O, with 1 Al at 1.98 Å, 2 Hf at 2.25 to 2.35 Å, 1 Zr at 2.41 Å and 7 O at 2.53 to 2.83 Å. Those two atoms are 1.98 Å apart.", "relaxation_energy_eV": {"HSE06": 1.3, "DD-r²SCAN": 1.35, "HISS": 1.43, "r²SCAN": 1.14}, "phonon_energy_meV": {"HSE06": 27, "DD-r²SCAN": 27, "HISS": 27, "r²SCAN": 26}, "Huang_Rhys_factor": {"HSE06": 42.0, "DD-r²SCAN": 43.0, "HISS": 46.0, "r²SCAN": 37.0}}, {"charge": -2, "net_spin_μB": 0, "structure_in_HSE06": "One Al lies 0.41 Å from a 7-fold site of Zr, with 4 O at 1.84 to 2.11 Å and 1 N at 1.96 Å. One N lies on a 4-fold site of O, with 1 Al at 1.96 Å, 2 Hf at 2.12 to 2.21 Å, 1 Zr at 2.18 Å and 4 O at 2.64 to 2.67 Å. Those two atoms are 1.96 Å apart.", "relaxation_energy_eV": {"HSE06": 1.35, "DD-r²SCAN": 1.4, "HISS": 1.49, "r²SCAN": 1.25}, "phonon_energy_meV": {"HSE06": 26, "DD-r²SCAN": 26, "HISS": 27, "r²SCAN": 26}, "Huang_Rhys_factor": {"HSE06": 44.0, "DD-r²SCAN": 46.0, "HISS": 47.0, "r²SCAN": 41.0}}], "electron_capture": {"reaction": "Al_Zr–N_O(-1) + e⁻ → Al_Zr–N_O(-2)", "centre": "repulsive", "energy_released_eV": {"HSE06": 3.48, "DD-r²SCAN": 3.74, "HISS": 3.69, "r²SCAN": 3.03}, "Marcus's_barrier_eV": {"HSE06": 0.87, "DD-r²SCAN": 1.01, "HISS": 0.85, "r²SCAN": 0.71}, "emitted_light_eV": {"HSE06": 2.13, "DD-r²SCAN": 2.34, "HISS": 2.2, "r²SCAN": 1.78}, "its_width_at_0_K_eV": {"HSE06": 0.51, "DD-r²SCAN": 0.52, "HISS": 0.53, "r²SCAN": 0.5}, "absorbed_light_that_frees_the_carrier_eV": {"HSE06": 4.79, "DD-r²SCAN": 5.09, "HISS": 5.12, "r²SCAN": 4.17}, "direct_multiphonon_cross_section_at_300_K_cm²": {"HSE06": "under 1e-24", "DD-r²SCAN": "under 1e-24", "HISS": "under 1e-24", "r²SCAN": "under 1e-24"}, "in_HSE06": {"coupling_eV_per_u½Å": 0.0065, "coupling_taken_at": "Al_Zr–N_O(-2)", "Sommerfeld_factor_at_300_K": 0.015}}, "hole_capture": {"reaction": "Al_Zr–N_O(-2) + h⁺ → Al_Zr–N_O(-1)", "centre": "attractive", "energy_released_eV": {"HSE06": 2.14, "DD-r²SCAN": 2.59, "HISS": 2.8, "r²SCAN": 1.44}, "barrier_rests_on_an_extended_curve_in": "DD-r²SCAN and r²SCAN", "barrier_on_the_curves_eV": {"r²SCAN": 0.03}, "Marcus's_barrier_eV": {"HSE06": 0.12, "DD-r²SCAN": 0.27, "HISS": 0.31, "r²SCAN": 0.01}, "emitted_light_eV": {"HSE06": 0.83, "DD-r²SCAN": 1.24, "HISS": 1.37, "r²SCAN": 0.3}, "its_width_at_0_K_eV": {"HSE06": 0.5, "DD-r²SCAN": 0.5, "HISS": 0.52}, "absorbed_light_that_frees_the_carrier_eV": {"HSE06": 3.49, "DD-r²SCAN": 3.99, "HISS": 4.29, "r²SCAN": 2.68}, "doubts_on_the_cross_section": "An attractive centre often captures much faster through its hydrogen-like states.", "direct_multiphonon_cross_section_at_300_K_cm²": {"HSE06": 9.9e-17, "DD-r²SCAN": 9.5e-19, "HISS": 3e-19, "r²SCAN": 4.2e-15}, "its_range_among_the_hybrids_in_decades": 2.5, "in_HSE06": {"coupling_eV_per_u½Å": 0.0031, "coupling_taken_at": "Al_Zr–N_O(-1)", "Sommerfeld_factor_at_300_K": 18.0, "coefficient_at_300_K_cm³_per_s": 7.3e-10, "cross_section_cm²": {"150 K": 6.8e-17, "450 K": 1.6e-16}, "its_activation_energy_near_300_K_eV": 0.03}}, "agreement_between_methods": {"the_level_lies": {"in the gap's lower half": "HSE06, DD-r²SCAN, HISS and r²SCAN"}, "the_lower_barrier_on_the_curves_is": {"the hole's": "HSE06, DD-r²SCAN, HISS and r²SCAN"}, "the_electron's_capture_is": {"inverted": "HSE06, DD-r²SCAN, HISS and r²SCAN"}, "the_hole's_capture_is": {"inverted": "HSE06, DD-r²SCAN, HISS and r²SCAN"}, "range_of_λ_among_the_hybrids_as_percent_of_its_mean": 9}, "atoms_in_HSE06": {"orbital_that_takes_the_carrier": "By Löwdin's projections at x = 0.5 and one k-point, which can make like atoms differ, it has 62% on N1 (mostly p), 6% on Hf1 (mostly d) and 6% on Zr1 (mostly d), and 1% on the half of the atoms that is furthest from the defect.", "bonds_and_near_distances_that_change_most_Å_from_-1_to_-2": ["O4–Al1 2.071 → 2.575", "Zr1–N1 2.406 → 2.181", "Zr2–O4 2.372 → 2.163", "O5–Al1 2.258 → 2.111", "Hf2–N1 2.346 → 2.209", "Zr1–O8 2.007 → 2.137"], "columns": "atom | place at x = 0, in Å from the defect's middle | move to x = 1, in Å | moments at x = 0 and 1, in μB | Bader charges likewise", "nearest_atoms": ["Al1 | -0.71 -0.49 -0.48 | 0.10 -0.03 0.21 | 0.02 0.00 | 2.57 2.56", "N1 | 0.71 0.49 0.48 | 0.09 0.09 0.06 | 0.69 0.00 | -1.43 -1.89", "O1 | 0.29 -1.88 -1.30 | 0.01 0.00 0.07 | 0.00 0.00 | -1.48 -1.49", "O2 | -1.12 -1.33 1.19 | 0.00 -0.05 0.08 | 0.03 0.00 | -1.47 -1.49", "O4 | -1.44 0.92 -1.80 | -0.19 0.24 -0.12 | 0.00 0.00 | -1.46 -1.40", "Hf1 | -0.25 2.01 1.84 | 0.06 -0.06 -0.01 | 0.04 0.00 | 2.74 2.71", "O5 | -1.87 1.04 0.70 | 0.05 -0.09 -0.07 | 0.00 0.00 | -1.40 -1.44", "Hf2 | 2.42 -0.31 1.87 | -0.06 0.05 -0.02 | 0.02 0.00 | 2.74 2.72", "Zr1 | 2.14 2.10 -0.60 | -0.10 -0.13 0.01 | 0.05 0.00 | 2.70 2.69", "O6 | 1.25 0.89 -1.96 | -0.06 -0.02 -0.12 | 0.06 0.00 | -1.32 -1.35", "O7 | 1.02 0.68 3.09 | 0.02 0.01 0.09 | 0.03 0.00 | -1.39 -1.39", "Zr2 | -3.14 2.04 -0.58 | 0.01 -0.01 -0.04 | 0.00 0.00 | 2.73 2.73", "O8 | 2.98 3.75 -1.38 | -0.01 -0.01 0.03 | 0.01 0.00 | -1.36 -1.39"]}, "curves_in_HSE06": {"columns": "x | Q in u½Å | the cell's energy in eV above its own minimum, of Al_Zr–N_O(-1) | of Al_Zr–N_O(-2). Brackets mark a point that the curve leaves out, as one charge's electrons are changing their state there or before it, and a dash one that wasn't obtained.", "points": ["-1.08 | -4.14 | 2.683 | 5.869", "-0.87 | -3.32 | 1.469 | 4.272", "-0.63 | -2.40 | 0.658 | 3.004", "-0.35 | -1.36 | 0.181 | 1.983", "0.00 | 0.00 | 0.000 | 1.065", "0.25 | 0.96 | 0.072 | 0.608", "0.50 | 1.91 | 0.271 | 0.278", "0.75 | 2.87 | 0.587 | 0.072", "1.00 | 3.83 | 1.018 | 0.000", "1.35 | 5.17 | 1.816 | 0.159", "1.67 | 6.41 | (2.532) | 0.622", "1.99 | 7.62 | – | 1.419", "2.31 | 8.84 | – | 2.617"]}, "host_crystal": {"primitive_cell_Å": ["0.0000 5.0511 0.0000", "-0.0077 0.0000 5.0781", "5.2654 0.0000 -0.0080"], "supercell_matrix": [[-2, 1, -1], [1, -2, -1], [-1, -2, 1]], "nearest_image_Å": 12.5, "means_over_directions_in_r²SCAN": {"optical_permittivity": 4.88, "static_permittivity": 23.6, "mean_longitudinal_optical_phonon_meV": 83}, "masses_of_one_band_and_valley_in_HSE06": {"electron": {"density_of_states": 1.8, "harmonic_mean": 1.8}, "hole": {"density_of_states": 2.5, "harmonic_mean": 1.7}}}, "notes_on_the_results": {"notes_with_values_in_HSE06_unless_they_name_another_method": ["This Al_Zr–N_O(-1) lies 0.37 eV above the lowest that was found at that charge, which lies on site 1 of O's 4 kinds (1 Hf and 2 Zr at a mean 2.11 Å in the crystal). The level between the two charges' lowest states, which needs a change of site, is at 2.51 eV from the valence band's edge.", "In the search for starts this pair at -2 lay above its separated parts at every Fermi level, so there it isn't bound, and would last only while they can't move."]}, "run_times": ["HSE06 relaxation and search for lower electronic states in our DFT code, 4 runs (144 atoms): 28 to 38 s each on one H100.", "HSE06 in our DFT code: both charges' relaxations, the points of both curves, and the searches for lower electronic states (144 atoms): 237 s on one H100.", "HSE06 relaxation of the perfect supercell, and band edges in the primitive cell, in our DFT code (144 atoms): 24 s on one H200.", "HSE06 electron–phonon couplings with the band edges in our DFT code (144 atoms): 156 s on one H100.", "DD-r²SCAN in our DFT code: both charges' relaxations, the points of both curves, and the searches for lower electronic states (144 atoms): 316 s on one H100.", "DD-r²SCAN relaxation of the perfect supercell, and band edges in the primitive cell, in our DFT code (144 atoms): 24 s on one H200.", "HISS in our DFT code: both charges' relaxations, the points of both curves, and the searches for lower electronic states (144 atoms): 409 s on one H100.", "HISS relaxation of the perfect supercell, and band edges in the primitive cell, in our DFT code (144 atoms): 34 s on one H200.", "r²SCAN in our DFT code: both charges' relaxations, the points of both curves, and the searches for lower electronic states (144 atoms): 1,167 s on 32 vCPUs (AMD EPYC 9755).", "r²SCAN relaxation of the perfect supercell, and band edges in the primitive cell, in our DFT code (144 atoms): 17 s on 32 vCPUs (AMD EPYC)."]}